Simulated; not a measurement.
{"formula": "GaPOS3", "space_group": "P1", "property": "dielectric response", "method": {"name": "r²SCAN perturbation theory, at 0 K", "program": "dft", "known_error": "In our tests against measurements, in r²SCAN, electronic permittivities of main-group and closed-shell compounds were typically 4% too high (65 crystals), and static ones under 20 were 4% off (85, mostly measured at room temperature)."}, "notes": ["The indices and the reflectance, at normal incidence, hold well below the gap and above the vibrations, and the polarisability is by Clausius and Mossotti's relation. A single permittivity is a mean over directions, and the single index and the reflectance follow from the mean electronic permittivity. The principal indices are listed lowest first, and the birefringence is their spread.", "Tensors have x along a and y in the plane of a and b, and a Born tensor is that of the atom at its site's listed position, with a row for each direction of the field. An element's sites are numbered in the structure's order.", "The listed frequencies are harmonic, at Γ and transverse, with each degenerate set given once. Stability away from Γ wasn't calculated.", "The static permittivity is for a cell that keeps its shape, so it leaves out any part from a piezoelectric strain.", "The remaining notes are on the crystal's structure and ground state.", "The gap in r²SCAN is typically 20 to 30% too narrow, by our tests."], "caution": "Some of these results are doubtful; see the notes after them.", "values": {"static_permittivity": 7.13, "electronic_permittivity": 4.41, "ionic_permittivity": 2.72, "refractive_index": 2.1, "principal_refractive_indices": [1.941, 2.14, 2.211], "birefringence": 0.27, "reflectance_below_the_gap": 0.126, "electronic_polarisability_Å3_per_formula_unit": 16.1, "static_permittivity_tensor": [[6.23, 0.08, 1.1], [0.08, 7.36, -0.2], [1.1, -0.2, 7.81]], "electronic_permittivity_tensor": [[4.16, 0.01, 0.5], [0.01, 4.64, -0.17], [0.5, -0.17, 4.43]], "born_charges_e": [{"site": "Ga", "mean": 2.92, "tensor": [[2.88, 0.47, 0.07], [-1.0, 2.82, 0.05], [0.12, 0.28, 3.06]]}, {"site": "P", "mean": 3.29, "tensor": [[3.27, -0.75, 0.2], [1.63, 3.28, -0.2], [0.28, -0.37, 3.34]]}, {"site": "O", "mean": -2.23, "tensor": [[-2.76, 0.31, 1.17], [-0.11, -1.41, -0.12], [1.23, -0.29, -2.53]]}, {"site": "S1", "mean": -1.35, "tensor": [[-0.92, -0.12, -0.45], [-0.27, -1.82, -0.73], [-0.54, -0.61, -1.31]]}, {"site": "S2", "mean": -1.3, "tensor": [[-1.62, 0.22, -0.75], [0.05, -0.95, 0.14], [-0.85, 0.21, -1.34]]}, {"site": "S3", "mean": -1.33, "tensor": [[-0.85, -0.12, -0.25], [-0.3, -1.92, 0.85], [-0.25, 0.78, -1.22]]}], "infrared_active_frequencies_cm-1": [94, 131, 159, 196, 212, 266, 291, 326, 364, 394, 429, 504, 544, 553, 978], "permittivity_that_each_adds": [0.16, 0.22, 0.52, 0.17, 0.15, 0.29, 0.01, 0.04, 0.16, 0.18, 0.08, 0.1, 0.23, 0.26, 0.16], "other_optical_frequencies_cm-1": [], "highest_polar_longitudinal_frequency_cm-1": 1039}, "structure": {"cell": {"a": 5.267, "b": 5.681, "c": 5.624, "alpha": 119.63, "beta": 115.01, "gamma": 91.4}, "sites": [["Ga", "1a", 0, 0, 0], ["P", "1a", 0.7671, 0.2409, 0.4839], ["O", "1a", 0.8597, 0.0136, 0.2656], ["S", "1a", 0.1234, 0.5986, 0.7836], ["S", "1a", 0.4222, 0.3528, 0.2632], ["S", "1a", 0.6344, 0.1056, 0.7001]], "relaxed_in": "r²SCAN", "starting_structure": "a calculated one from the Open Quantum Materials Database"}, "ground_state": {"method": "r²SCAN", "program": "dft", "energy_above_hull_meV_per_atom": 61, "magnetic_order": "none"}, "notes_on_the_results": {"notes": ["The k-mesh may be coarse for the vibrations. It wasn't refined further, since a small error in their forces would change the static permittivity by under 4%.", "Of the 2.72 that the ions add to the mean permittivity, 0.52 comes from the vibration at 159 cm⁻¹ (kinetic energy 63% S and 35% Ga), 0.29 from that at 266 cm⁻¹ (40% O, 30% Ga and 20% S) and 0.26 from that at 553 cm⁻¹ (62% P and 36% S). The lowest vibration that adds 0.1 or more is at 94 cm⁻¹ (87% S), and adds 0.16. The polar vibrations' mean frequency, weighted by what each adds and taken over inverse squares, is 199 cm⁻¹.", "The lowest optical vibration's kinetic energy is 87% S, and the highest one's 69% O and 31% P."]}, "run_times": {"this_property": ["r²SCAN DFPT Γ-point phonons, permittivity and Born charges with their ground state (6 atoms, 80 k-points, further k-points of its own for the field's response): 13 s on 16 vCPUs (AMD EPYC)."]}}